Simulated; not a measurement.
{"formula": "Cu6ScO8", "space_group": "Fm-3m", "property": "magnetic ordering temperature, exchange couplings and magnons", "method": {"name": "r²SCAN linear response, with a classical Monte Carlo", "program": "The DFT code and UppASD 6.0.2"}, "notes": ["These values belong to the calculated collinear order, which may well not be the real one, and another order would have others.", "The spins are turned slightly, with all the electrons free to relax, and the energy is mapped on E = −Σ J e·e over pairs of unit vectors, so a positive J favours parallel spins.", "The model leaves out anisotropy, which can hold a collinear order against a small gain.", "The Curie–Weiss temperature is much rougher than an ordering temperature, and can have the wrong sign where couplings compete.", "A coupling's neighbours are the number of such pairs that an atom of its first site has, on average.", "The remaining notes are on the crystal's structure and ground state.", "Without a U, r²SCAN can turn an insulating oxide or halide with moments into a metal.", "r²SCAN can give a metal moments that are too large, or that the real one lacks, and can choose the wrong order."], "caution": "Some of these results are doubtful; see the notes after them.", "structure": {"cell": {"a": 9.092}, "sites": [["Cu", "24d", 0, 0.25, 0.25], ["Sc", "4a", 0, 0, 0], ["O", "32f", 0.1407, 0.1407, 0.1407]], "relaxed_in": "r²SCAN", "starting_structure": "a calculated one, made by putting other elements into a structure from the Materials Project or the Crystallography Open Database and relaxing it with the learned potential PET-OMat"}, "values": {"curie_temperature_K": null, "mean_field_temperature_K": null, "curie_weiss_temperature_K": -137, "model_keeps_the_order": false, "magnon_bandwidth_meV": null, "mean_spins_with_what_they_induce_μB": {"Cu": 0.61}, "chief_couplings": [{"pair": "Cu–Cu", "distance_Å": 3.21, "neighbours": 4, "spins": "opposed", "J_meV": -5.21}, {"pair": "Cu–Cu", "distance_Å": 3.21, "neighbours": 2, "spins": "parallel", "J_meV": 1.04}, {"pair": "Cu–Cu", "distance_Å": 3.21, "neighbours": 2, "spins": "parallel", "J_meV": -0.54}, {"pair": "Cu–Cu", "distance_Å": 4.55, "neighbours": 4, "spins": "opposed", "J_meV": -1.41}, {"pair": "Cu–Cu", "distance_Å": 4.55, "neighbours": 2, "spins": "opposed", "J_meV": 0.57}, {"pair": "Cu–Cu", "distance_Å": 5.57, "neighbours": 12, "spins": "67% opposed", "J_meV": -1.34}, {"pair": "Cu–Cu", "distance_Å": 5.57, "neighbours": 4, "spins": "parallel", "J_meV": -0.37}, {"pair": "Cu–Cu", "distance_Å": 6.43, "neighbours": 12, "spins": "parallel", "J_meV": {"from": -0.82, "to": 1.11}}, {"pair": "Cu–Cu", "distance_Å": 7.19, "neighbours": 4, "spins": "opposed", "J_meV": -0.28}, {"pair": "Cu–Cu", "distance_Å": 7.19, "neighbours": 4, "spins": "parallel", "J_meV": -0.18}, {"pair": "Cu–Cu", "distance_Å": 7.19, "neighbours": 8, "spins": "half opposed", "J_meV": -0.07}, {"pair": "Cu–Cu", "distance_Å": 8.5, "neighbours": 32, "spins": "half opposed", "J_meV": {"from": -0.18, "to": 0.17}}, {"pair": "Cu–Cu", "distance_Å": 9.09, "neighbours": 2, "spins": "parallel", "J_meV": 0.34}, {"pair": "Cu–Cu", "distance_Å": 9.09, "neighbours": 2, "spins": "parallel", "J_meV": -0.34}, {"pair": "Cu–Cu", "distance_Å": 9.09, "neighbours": 2, "spins": "parallel", "J_meV": -0.08}]}, "ground_state": {"method": "r²SCAN", "program": "dft", "energy_above_hull_meV_per_atom": 18, "magnetic_order": "ferrimagnetic"}, "notes_on_the_results": {"notes": ["An oxide or a halide without a gap is often a false metal, whose couplings can be far from the real crystal's.", "In this calculation it is a metal. The moment on O (0.19 μB) counts as induced, and not as a spin. Induced moments are by Hirshfeld's partitioning.", "All of one atom's couplings add up to: Cu +34.8 meV. In such a sum each counts as positive where it favours this order. The model fades them out between 12 and 24 Å, and each sum is of the faded ones, though the chief couplings are given whole. Pairs that the crystal's symmetry relates have different couplings in this order, which no Heisenberg model on a rigid lattice would give. One cause may be that the order strains the cell, so that the pairs' lengths differ from those listed by up to 0.02 Å. The couplings are therefore averaged for all but the magnons, and then add up to: Cu +6.31 meV. In the model, parallel spins lie 22 meV per spin above this order, with the structure held.", "Cooled in UppASD, the model ends in a spiral or canted state, 5.9 meV per spin below this order. That gain is 65.3% of the cooled state's energy. In that state the Cu–Cu pairs at 3.21 Å that are parallel in this order have a mean cosine of −0.50, and the Cu–Cu pairs at 4.55 Å that are opposed in this order have a mean cosine of +1.00.", "In a classical Monte Carlo (UppASD) the cooled state orders at 53 K, against 70 K in mean field. Since that state isn't the collinear order that was calculated, neither of its temperatures is given as a value. Couplings from small turns may not hold so far from the calculated order, so they suggest only that turning some spins would lower it. Moments this small change their size as they turn, which the model leaves out, so the temperatures may be wrong by a factor of two or more. In a ferrimagnet the Curie–Weiss temperature describes only the susceptibility far above the transition, and says little about the transition itself.", "The response is on a k-mesh of 512 points, with a smearing of 0.1 eV.", "A metal's distant couplings converge slowly. In our test on 142 metals of up to 16 atoms, by the force theorem, a k-mesh 1.5 times as fine, with the couplings faded out by 36 Å, changed the mean-field temperature by a median 1%. It changed those stiffnesses and magnon speeds that we would give as values by a median 3%, and one in ten by over 14%, and it reversed the order's stability against small turns in 9 of the metals.", "The remaining notes are on the crystal's structure and ground state.", "In its magnetic order, a distortion strains the crystal by up to 0.3% and shifts atoms by up to 0.03 Å, which is averaged out in the structure that is given."]}, "run_times": {"this_property": ["r²SCAN single point (15 atoms, 72 k-points, spin-polarised, light settings): 11 s on 4 vCPUs (AMD EPYC).", "r²SCAN single point with exchange couplings (15 atoms, 8×8×8 k-mesh, spin-polarised): 17 min on 16 vCPUs (Intel Xeon).", "UppASD, classical Heisenberg Monte Carlo temperature scan with the model's ground state and spin waves (6 spins and 5,598 couplings per cell, supercells of some thousands of spins): 6.8 min on 4 vCPUs (AMD EPYC).", "Together these used 5.0 vCPU-hours."]}}